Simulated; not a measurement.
{"formula": "AgTiO3", "space_group": "P-1", "property": "band gap", "method": {"name": "HSE06, without phonons or spin–orbit coupling", "program": "dft", "known_error": "We have no test on such magnets, and in our tests on 44 magnetic insulators of 3d metals HSE06 missed the measured gap by 0.7 eV on average."}, "notes": ["Whether the gap is direct is judged in the zone of the magnetic cell, which is twice as large as the crystal's primitive cell and folds its bands.", "The remaining notes are on the crystal's structure and ground state.", "r²SCAN can choose the wrong magnetic order, or give one to a crystal that really has none."], "structure": {"cell": {"a": 3.615, "b": 8.145, "c": 8.809, "alpha": 104.51, "beta": 97.93, "gamma": 93.44}, "sites": [["Ag", "1a", 0, 0, 0], ["Ag", "1h", 0.5, 0.5, 0.5], ["Ag", "2i", 0.0296, 0.8595, 0.5793], ["Ti", "2i", 0.2184, 0.5605, 0.8648], ["Ti", "2i", 0.37, 0.7762, 0.2237], ["O", "2i", 0.1379, 0.2895, 0.7763], ["O", "2i", 0.1912, 0.595, 0.6709], ["O", "2i", 0.2956, 0.7803, 0.0025], ["O", "2i", 0.2846, 0.499, 0.1071], ["O", "2i", 0.4169, 0.0048, 0.3077], ["O", "2i", 0.4721, 0.7293, 0.4544]], "relaxed_in": "r²SCAN", "starting_structure": "a calculated one from the Alexandria database"}, "values": {"band_gap_eV": 1.24, "gap_type": "indirect", "least_direct_gap_eV": 1.3, "sizes_of_the_largest_moments_within_atomic_spheres_μB": {"Ag": 0.42}}, "ground_state": {"method": "r²SCAN", "program": "dft", "energy_above_hull_meV_per_atom": 61, "band_gap_eV": 0.27, "magnetic_order": "antiferromagnetic"}, "run_times": {"this_property": ["HSE06 single point with band energies, 3 runs (40 atoms, 18 k-points, spin-polarised): from 93 s (bands at 7 k-points) to 3.0 min (bands at 15 k-points) on 32 vCPUs (AMD EPYC), summing to 6.5 min."]}}